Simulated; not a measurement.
{"formula": "Sc4CSb2", "space_group": "I4/mmm", "property": "surface energy and work function", "of": {"face": "(0 0 1)", "termination": "Sc, with Sb at 0.14 Å beneath it as cut"}, "method": {"name": "r²SCAN on a slab", "program": "dft", "known_error": "In our r²SCAN tests on four faces of Fe and Ni, work functions were 0.25 to 1.0 eV too low, and Fe's mean surface energy matched measurement; other magnets' are untested."}, "notes": ["The slab was started in the crystal's magnetic order, and no other was tried at the face.", "The surface stress is rough: in our test on one face of a metal, it went from 0.8 to 1.9 N/m with the mesh and the thickness.", "The cut breaks 10.1 Sc–Sb (2.99 Å) bonds per nm², for the two new faces together.", "The slab is bare and stoichiometric. A learned potential (PET-OMat) chose its cut and starting positions, from which r²SCAN relaxed it. A reconstruction may have been missed, and no other thickness was tried.", "The values leave out spin–orbit coupling."], "caution": "The crystal's structure or ground state is in some doubt; see the notes after the results.", "values": {"surface_energy_J_per_m2": 0.59, "work_function_eV": 2.99, "tensile_surface_stress_averaged_over_directions_N_per_m": 0.4, "outer_atoms_move_out_from_slab_middle_A": {"Sc": -0.11}}, "structure": {"cell": {"a": 4.441, "c": 14.855}, "sites": [["Sc", "4c", 0, 0.5, 0], ["Sc", "4e", 0, 0, 0.1542], ["C", "2a", 0, 0, 0], ["Sb", "4e", 0, 0, 0.3555]], "relaxed_in": "r²SCAN", "starting_structure": "a calculated one from the Open Quantum Materials Database", "slab": {"atoms": 14, "thickness_A": 14.9, "surface_cell": {"a": 4.44, "b": 4.44, "gamma": 90.0}}}, "ground_state": {"method": "r²SCAN", "program": "dft", "energy_above_hull_meV_per_atom": 0, "magnetic_order": "ferromagnetic", "kind_of_order_is_decided_in_this_method": false}, "notes_on_the_results": {"notes": ["The remaining notes are on the crystal's structure and ground state.", "The magnetic order is undecided, since the lowest states are too close to rank with confidence. DFT often gives a metal weak moments that the real one lacks, so this one's may not be real."]}, "run_times": {"this_property": ["The learned potential PET-OMat, first guess at the structure, which DFT may not use (7 atoms): 10 s on 4 vCPUs (AMD EPYC).", "The learned potential PET-OMat, screening and relaxations of candidate slabs, 3 runs (at most 96 atoms): from 40 s (1 face) to 2.6 min (13 faces) on 16 vCPUs (AMD EPYC), summing to 4.2 min.", "r²SCAN relaxation in a fixed cell (14 atoms, 81 k-points, spin-polarised, cell with vacuum, 4 steps): 47 s on 4 vCPUs (AMD EPYC 9R45).", "r²SCAN relaxation in a fixed cell, 4 runs (spin-polarised, cell with vacuum, 5 steps): from 4.3 min (21 atoms, 45 k-points) to 12 min (42 atoms, 25 k-points) on 16 vCPUs (Intel Xeon), summing to 28 min.", "r²SCAN single point, 2 runs (spin-polarised): 86 s (7 atoms, 1,521 k-points) and 1.7 min (14 atoms, 169 k-points, cell with vacuum) on 4 vCPUs.", "r²SCAN single point, 8 runs (spin-polarised): from 82 s (7 atoms, 1,456 k-points) to 14 min (56 atoms, 42 k-points, cell with vacuum) on 16 vCPUs (Intel Xeon), summing to 48 min.", "Together these used 22 vCPU-hours.", "These runs were for 5 cuts of its faces together."]}}